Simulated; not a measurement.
{"formula": "NiCo2Mn3(PO4)6", "space_group": "P1", "property": "magnetic ground state among collinear orders", "method": {"name": "r²SCAN+U (U = 2.4 eV on Ni, 2.3 eV on Co and 1.7 eV on Mn)", "program": "dft", "known_error": "On oxides and halides with a U in our tests, it told rightly whether a magnet has a net moment or is an antiferromagnet in 158 of 184, missed measured ordered moments by 0.3 μB on average, and gave an order to 10 of 11 that really have none. Its competing phases and elements may have used any of our builds. Put on one zero, their energies agreed within 0.13 meV per atom in nine of ten, but about one magnetic run in fifty ended in another state."}, "notes": ["The moments are spins alone, and a site's is that within a sphere whose radius is about 0.4 of its atom's shortest bond.", "A label such as Co1 counts that element's sites, in the structure's order.", "In our tests on oxides, the gap in r²SCAN with a U missed measured ones by 0.5 eV on average, and was about as often too wide as too narrow.", "With a U, an order of the d orbitals can distort a crystal far more than it really does."], "caution": "Some of these results are doubtful; see the notes after them.", "values": {"magnetic_order": "ferrimagnetic", "kind_of_order_is_decided_in_this_method": false, "net_moment_μB_per_formula_unit": 7.0, "magnetisation_T": 0.2, "site_moments_μB": {"Ni": -1.71, "Co1": 2.66, "Co2": 2.67, "Mn1": 2.58, "Mn2": -2.5, "Mn3": 2.56, "O14": 0.03, "O10": 0.04, "O19": 0.04}, "list_of_orders": [{"order": "the ground state's order (spins opposed in all of the Co1–Ni pairs at 2.80 Å, all of the Co2–Mn2 pairs at 2.86 Å, none of the Co1–Mn1 pairs at 2.90 Å and none of the Co2–Mn3 pairs at 2.92 Å)", "energy_meV_per_magnetic_atom": -2.0}, {"order": "spins opposed in all of the Co1–Ni pairs at 2.80 Å, none of the Co2–Mn2 pairs at 2.86 Å, none of the Co1–Mn1 pairs at 2.90 Å and none of the Co2–Mn3 pairs at 2.92 Å", "energy_meV_per_magnetic_atom": -1.3}, {"order": "spins opposed in none of the Co1–Ni pairs at 2.80 Å, all of the Co2–Mn2 pairs at 2.86 Å, none of the Co1–Mn1 pairs at 2.90 Å and all of the Co2–Mn3 pairs at 2.92 Å", "energy_meV_per_magnetic_atom": -1.1}, {"order": "parallel spins", "energy_meV_per_magnetic_atom": 0}, {"order": "Co opposed to Ni and Mn (spins opposed in all of the Co1–Ni pairs at 2.80 Å, all of the Co2–Mn2 pairs at 2.86 Å, all of the Co1–Mn1 pairs at 2.90 Å and all of the Co2–Mn3 pairs at 2.92 Å)", "energy_meV_per_magnetic_atom": 1.1}, {"order": "Co and Mn opposed to Ni (spins opposed in all of the Co1–Ni pairs at 2.80 Å, none of the Co2–Mn2 pairs at 2.86 Å, none of the Co1–Mn1 pairs at 2.90 Å and none of the Co2–Mn3 pairs at 2.92 Å)", "energy_meV_per_magnetic_atom": 4.1}, {"order": "Mn opposed to Ni and Co (spins opposed in none of the Co1–Ni pairs at 2.80 Å, all of the Co2–Mn2 pairs at 2.86 Å, all of the Co1–Mn1 pairs at 2.90 Å and all of the Co2–Mn3 pairs at 2.92 Å)", "energy_meV_per_magnetic_atom": 5.9}]}, "structure": {"cell": {"a": 8.328, "b": 8.332, "c": 8.332, "alpha": 60.5, "beta": 60.6, "gamma": 60.58}, "sites": [["Ni", "1a", 0, 0, 0], ["Co", "1a", 0.1379, 0.1398, 0.1355], ["Co", "1a", 0.6371, 0.6392, 0.6367], ["Mn", "1a", 0.2806, 0.2815, 0.2794], ["Mn", "1a", 0.4971, 0.4972, 0.4962], ["Mn", "1a", 0.7818, 0.7815, 0.7805], ["P", "1a", 0.1012, 0.6757, 0.3934], ["P", "1a", 0.1819, 0.5994, 0.8909], ["P", "1a", 0.3941, 0.1016, 0.6756], ["P", "1a", 0.598, 0.8924, 0.18], ["P", "1a", 0.6764, 0.3942, 0.101], ["P", "1a", 0.8922, 0.1817, 0.5971], ["O", "1a", 0.0143, 0.634, 0.835], ["O", "1a", 0.0626, 0.1892, 0.3971], ["O", "1a", 0.1019, 0.8696, 0.2319], ["O", "1a", 0.1309, 0.5149, 0.3318], ["O", "1a", 0.1654, 0.7581, 0.9371], ["O", "1a", 0.1889, 0.3999, 0.0617], ["O", "1a", 0.2326, 0.1011, 0.8699], ["O", "1a", 0.2504, 0.6146, 0.4846], ["O", "1a", 0.3325, 0.133, 0.5139], ["O", "1a", 0.3878, 0.5585, 0.73], ["O", "1a", 0.3989, 0.064, 0.186], ["O", "1a", 0.4845, 0.2503, 0.6175], ["O", "1a", 0.5148, 0.3334, 0.131], ["O", "1a", 0.5555, 0.7321, 0.3859], ["O", "1a", 0.5571, 0.8958, 0.6955], ["O", "1a", 0.6174, 0.4839, 0.2504], ["O", "1a", 0.6331, 0.8369, 0.0121], ["O", "1a", 0.6974, 0.5573, 0.8957], ["O", "1a", 0.7317, 0.3882, 0.5562], ["O", "1a", 0.7569, 0.9381, 0.1641], ["O", "1a", 0.8362, 0.0142, 0.6314], ["O", "1a", 0.87, 0.2316, 0.1022], ["O", "1a", 0.8959, 0.6953, 0.557], ["O", "1a", 0.9392, 0.1638, 0.756]], "relaxed_in": "r²SCAN+U (U = 2.4 eV on Ni, 2.3 eV on Co and 1.7 eV on Mn)", "starting_structure": "a calculated one from the Alexandria database"}, "ground_state": {"method": "r²SCAN+U", "program": "dft", "energy_above_hull_meV_per_atom": 38}, "notes_on_the_results": {"notes": ["By their coarse meshes of k-points, the list's energies can be several meV off.", "The crystal's structure is within 0.1 Å of space group R3.", "The crystal's relaxation began in space group R3 with 36 atoms in the primitive cell, and didn't keep that symmetry.", "The magnetic order is undecided, since the lowest states are too close to rank with confidence. One of them has opposed spins and no net moment, and the values are for another. Spins are opposed in all of the Co1–Ni pairs at 2.80 Å and in all of the Co2–Mn2 pairs at 2.86 Å.", "This is the lowest state found from 49 collinear starts. The list's distances and energies, per Ni or Co or Mn atom, are from rougher runs with fewer k-points, on the structure relaxed from parallel spins. With the two compared states relaxed and with the full k-points, this state lies 2.1 meV per Ni or Co or Mn atom below parallel spins. The gap depends on the order: in r²SCAN+U and on the same k-points, another state, with opposed spins and no net moment, has a gap that is 0.31 eV wider. The list leaves out further states, from −1.1 up.", "The electrons with a U may settle in several states, and this is the lowest that a search found in this cell. The orbitals with a U have less symmetry than the starting structure, and the atoms were free to follow. A run that starts from free atoms' orbitals, with high parallel spins, ends instead in a metal. That lies 52 meV per atom above the lowest state that a search of the orbitals finds, with both on a starting guess that a learned potential had relaxed and DFT hadn't."]}}